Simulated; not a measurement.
{"formula": "Co3O4", "space_group": "Fd-3m", "property": "the elastic constants, and the bulk, shear and Young's moduli", "method": {"name": "small strains, starting from the crystal as relaxed in PBEsol", "program": "our DFT code", "run_in": "PBEsol", "as_run": ["Our DFT code strained the relaxed crystal, in PBEsol."], "in_general": "The cell is strained slightly along each independent direction, its atoms are relaxed, and the elastic constants are read from the stresses, in the ground state's own method and magnetic order. The moduli are Hill's means for a dense polycrystal at 0 K. They say how a perfect crystal gives at first, and nothing of when it yields or breaks. Our DFT code, VASP or ABINIT gives the forces and stresses, and our own scripts fit the constants to them. Outside our DFT code they also relax the atoms, and they correct VASP's stress for its cutoff."}, "notes": ["Our DFT code strained the relaxed crystal, in PBEsol."], "structure": {"origin_choice": 2, "cell": {"a": 7.984}, "sites": [["Co", "8a", 0.125, 0.125, 0.125], ["Co", "16d", 0.5, 0.5, 0.5], ["O", "32e", 0.2625, 0.2625, 0.2625]], "relaxed_in": "PBEsol", "starting_structure": "a measured one from the Crystallography Open Database"}, "values": {"bulk_modulus_in_GPa": 232, "shear_modulus_in_GPa": 83, "Young's_modulus_in_GPa": 221}, "notes_on_the_results": {"notes": ["Elastic constants in GPa (atoms relaxed under strains of about 1%): C₁₁ = 333, C₁₂ = 181, C₄₄ = 87.4.", "A polycrystal, by Hill's mean: bulk modulus 232 GPa, shear modulus 82.5 GPa, Young's modulus 221 GPa, Poisson's ratio 0.34."]}, "run_times": {"this_calculation": ["Our DFT code, PBEsol relaxation in a fixed cell for the elastic constants, 3 runs (14 atoms, 12×12×12 k-mesh, spin-polarised): from 52 s (3 steps) to 3.9 min (4 steps) on 16 vCPUs (AMD EPYC), summing to 7.0 min."]}}